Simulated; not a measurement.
{"formula": "BaSeS2", "space_group": "P-42_1m", "property": "Raman spectrum", "method": {"name": "harmonic modes at Γ, from force constants by displacements in r²SCAN+rVV10, and Born charges and Raman tensors by perturbation theory in r²SCAN, with Placzek's formula for a powder's areas at 532 nm and 300 K, off resonance", "program": "The DFT code, with our own scripts for the modes, their symmetries and their areas", "known_error": "In our tests on 40 insulators, half of 110 measured Raman lines were met within 1.4%, and nine in ten within 7%; the line of largest area was the one that is measured strongest in 8 of 10 crystals (whose spectra we took from memory), and no efficiency was set against a measured one."}, "notes": ["Strongest means of largest area. Widths aren't calculated, and a narrow line may stand taller.", "Only a few kinds of bond are examined in naming a mode's motion, so it may also stretch others.", "Stability away from Γ wasn't calculated.", "The remaining notes are on the crystal's structure and ground state.", "The gap in r²SCAN+rVV10 is typically 20 to 30% too narrow, by our tests."], "caution": "Some of these results are doubtful; see the notes after them.", "structure": {"cell": {"a": 7.051, "c": 4.088}, "sites": [["Ba", "2a", 0, 0, 0], ["Se", "2c", 0, 0.5, 0.1783], ["S", "4e", 0.1855, 0.6855, 0.4838]], "relaxed_in": "r²SCAN+rVV10", "starting_structure": "a calculated one from the Open Quantum Materials Database"}, "values": {"lines_allowed_by_symmetry": 14, "strongest_line_cm-1": 363, "strongest_line_percent_of_area": 40, "strongest_line_efficiency_1e-9_per_cm_per_sr": 4100, "total_efficiency_1e-9_per_cm_per_sr": 10000, "lines": [{"frequency_cm-1": 73, "symmetry": "B1", "area_percent_of_strongest": "<1", "kinetic_energy_and_motion": "Ba 99%"}, {"frequency_cm-1": 74, "symmetry": "E", "area_percent_of_strongest": 2, "kinetic_energy_and_motion": "Ba 66%, Se 25%"}, {"frequency_cm-1": 80, "symmetry": "A1", "area_percent_of_strongest": 34, "kinetic_energy_and_motion": "Se 68%, S 32%; shifts SeS₂ groups"}, {"frequency_cm-1": 95, "symmetry": "E", "area_percent_of_strongest": "<1", "kinetic_energy_and_motion": "Ba 59%, Se 26%"}, {"frequency_cm-1": 97, "symmetry": "B2", "area_percent_of_strongest": "<1", "kinetic_energy_and_motion": "Ba 48%, Se 41%"}, {"frequency_cm-1": 122, "symmetry": "E", "area_percent_of_strongest": 3, "kinetic_energy_and_motion": "Se 72%, Ba 22%; shifts SeS₂ groups"}, {"frequency_cm-1": 159, "symmetry": "E", "area_percent_of_strongest": "<1", "kinetic_energy_and_motion": "S 92%; turns SeS₂ groups"}, {"frequency_cm-1": 181, "symmetry": "B1", "area_percent_of_strongest": 9, "kinetic_energy_and_motion": "S 99%; turns SeS₂ groups"}, {"frequency_cm-1": 189, "symmetry": "A1", "area_percent_of_strongest": 44, "kinetic_energy_and_motion": "S 87%; bends SeS₂ groups"}, {"frequency_cm-1": 191, "symmetry": "E", "area_percent_of_strongest": 2, "kinetic_energy_and_motion": "S 86%; turns SeS₂ groups"}, {"frequency_cm-1": 193, "symmetry": "B2", "area_percent_of_strongest": "<1", "kinetic_energy_and_motion": "S 82%; bends SeS₂ groups"}, {"frequency_cm-1": 356, "symmetry": "E", "area_percent_of_strongest": 21, "kinetic_energy_and_motion": "S 69%, Se 31%; stretches Se–S antisymmetrically"}, {"frequency_cm-1": 363, "symmetry": "A1", "area_percent_of_strongest": 100, "kinetic_energy_and_motion": "S 81%, Se 19%; stretches Se–S symmetrically"}, {"frequency_cm-1": 365, "symmetry": "B2", "area_percent_of_strongest": 37, "kinetic_energy_and_motion": "S 84%, Se 16%; stretches Se–S symmetrically"}], "optical_modes_by_where_symmetry_allows_them": {"Raman": "3A1 + 2B1", "Raman and infrared": "3B2 + 6E", "neither Raman nor infrared": "A2"}, "mean_electronic_permittivity": 6.3}, "ground_state": {"method": "r²SCAN+rVV10", "program": "dft", "energy_above_hull_meV_per_atom": 0, "magnetic_order": "none"}, "notes_on_the_results": {"notes": ["A spectrum might not resolve the strongest and the line at 365.1 cm⁻¹. As one line, they would have an efficiency of 5638 × 10⁻⁹ per cm and steradian, but only vibrations that symmetry makes equal count as one line here.", "In the vibration at 363 cm⁻¹, with the largest move of an atom taken as 0.1 Å, the first-order changes of length include +0.12 Å for Se–S (2.23 Å long) and −0.05 to +0.02 Å for Ba–S (3.25 to 3.33 Å long, and changing most at 3.33).", "With a least direct gap of only 1.57 eV in r²SCAN+rVV10, the Raman strengths are rough, and in our test a gap of 1.2 eV gave ZnO the wrong strongest line. They grow fast as a gap narrows, so any error in the gap shows in them, and a laser of 2.33 eV that is near the real gap, or above it, gives other strengths, by resonance.", "Polar modes are given at their transverse frequencies, with only the Raman area that is scattered within about 15 cm⁻¹ of those. Their longitudinal and oblique waves scatter at other frequencies, up to 377 cm⁻¹, and are left out of the lines, the total and the shares."]}, "run_times": {"this_property": ["r²SCAN+rVV10 finite-difference Γ-point phonons with their ground state (8 atoms, 72 k-points): 24 s on 16 vCPUs (AMD EPYC).", "r²SCAN DFPT permittivity and Born charges with their ground state (8 atoms, 72 k-points, further k-points of its own for the field's response): 41 s on 4 vCPUs (AMD EPYC).", "r²SCAN DFPT Raman tensors and χ⁽²⁾ with their ground state (8 atoms, 96 k-points, 225-point k-mesh for the density and further k-points of its own for the field's response): 65 s on 16 vCPUs (AMD EPYC).", "Together these used 26 vCPU-minutes."]}}